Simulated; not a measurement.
{"material": "amorphous Ta₅₄Ga₂₅Zr₂₁ oxide", "family": "optical oxide films and glasses", "design": {"base": "Ta", "second": "Zr", "second_percent": 21, "third": "Ga", "third_percent": 25, "fourth": null, "fourth_percent": 0}, "nominal_atomic_percent": {"Ga": 7.95, "O": 68.2, "Ta": 17.17, "Zr": 6.68}, "method": "One cell of this glass, which learned potentials quenched from the melt and DFT then relaxed. One cell's values scatter about the glass's. Springs kept the hot anions from pairing. So fast a quench leaves more disorder than a real glass has, and the composition may really crystallise or unmix. VASP then calculated the cells in r²SCAN+rVV10 at one k-point, without spin. A cell counts as relaxed if no force is over 0.15 eV/Å. A learned potential proposes how the ions follow a strain or a field, and directions in which it slides are pinned. That can leave one cell's modulus a fifth too high. The moduli are Voigt's averages, an upper bound. Neighbours are counted within 1.32 times the cation's usual distance to its three nearest anions, and their means are over the cations. The mean bond length averages each kind of bond's median. The formation energy is from the elements' crystals and molecules, whose runs had their own cutoff and k-meshes, with no correction. The electrons' responses are plain r²SCAN's. The spectrum is of independent electrons on a finer mesh, with the empty bands raised by HSE06's shift. Tauc's line is fitted where α is 30,000 to 200,000 per cm, and no gap is given where it ends well below the cells' lowest transitions. The index is at 633 nm, from ε∞ in a finite field, with that spectrum's dispersion.", "check_against_measurements": {"summary": "Against measurements on dense films and bulk glasses of oxides and oxynitrides, this method's mean error, and its root-mean-square error in a change, were: density 1% low and 5% (45 cases); Young's modulus 18% low and 21% (29 cases); index 1% high and 3% (34 cases); dielectric constant κ 3% low and 37% (76 cases); Tauc gap 13% low and 23% (31 cases, and 1 with no value). Over amorphous materials of all sorts, they were 1% high and 2% for 50 bond lengths, and 1% high and 13% for 53 coordination numbers. No formation energy or thermal conductivity was compared.", "properties": {"density": {"bar": "met", "least_change_taken_as_resolved": "12%"}, "Young's modulus": {"bar": "missed, with an error in a change of 21% (23% among films), against a bar of 11% and 64% for predicting no change", "least_change_taken_as_resolved": "26%"}, "refractive index": {"bar": "missed, with an error in a change of 4.1% among films, against a bar of 3.5% and 19% for predicting no change", "least_change_taken_as_resolved": "7%"}, "dielectric constant κ": {"bar": "missed, with an error in a change of 37% (45% among films), against a bar of 15% and 90% for predicting no change", "least_change_taken_as_resolved": "57%"}, "Tauc gap": {"bar": "missed, with an error in a change of 23%, against a bar of 9% and 39% for predicting no change", "least_change_taken_as_resolved": "26%"}, "mean bond length": {"bar": "missed, with an error in a change of 2.7% among films, against a bar of 2% and 22% for predicting no change", "least_change_taken_as_resolved": "4%"}, "mean coordination number": {"bar": "missed, with an error in a change of 13% (15% among films), against a bar of 10% and 69% for predicting no change", "least_change_taken_as_resolved": "17%"}}}, "atoms_in_the_cell": {"Ga": 8, "O": 71, "Ta": 18, "Zr": 7}, "density_g_per_cm3": 6.504, "youngs_modulus_gpa": 94.463, "mean_coordination": 5.424, "mean_bond_length_angstrom": 1.992, "formation_energy_ev_per_atom": -2.914, "static_dielectric_constant": 15.332, "refractive_index": 2.04, "tauc_gap_ev": 4.835, "bulk_modulus_gpa": 70.123, "shear_modulus_gpa": 37.03, "electronic_dielectric_constant": 4.007, "hse06_gap_between_levels_at_gamma_ev": 4.769, "failures": [], "structure_from_the_learned_potential": {"cubic_cell_side_angstrom": 11.321, "positions_angstrom": {"Ga": [[8.927, 0.17, 2.073], [2.314, 3.671, 3.464], [5.226, 0.577, 2.003], [8.441, 9.67, 10.874], [4.226, 1.973, 5.34], [1.095, 2.344, 1.293], [10.56, 0.861, 10.972], [6.451, 2.593, 10.955]], "O": [[10.112, 2.367, 9.949], [8.473, 3.107, 2.297], [11.116, 4.745, 9.925], [3.11, 3.449, 5.076], [2.246, 6.024, 8.35], [3.434, 8.336, 0.306], [3.785, 8.383, 8.123], [8.98, 11.29, 0.218], [6.862, 8.303, 7.197], [6.681, 5.586, 8.201], [9.359, 9.808, 2.601], [0.563, 8.3, 5.806], [0.854, 5.158, 5.858], [5.33, 4.103, 10.464], [10.812, 0.056, 6.299], [10.735, 2.828, 4.946], [4.687, 10.164, 2.521], [7.068, 9.211, 0.741], [9.542, 8.293, 10.561], [5.599, 2.429, 6.503], [5.551, 6.923, 4.256], [2.724, 3.391, 10.435], [4.166, 5.787, 6.49], [3.022, 8.122, 3.604], [2.295, 3.405, 7.787], [7.921, 6.797, 2.856], [9.759, 9.539, 7.837], [7.605, 10.203, 9.243], [5.503, 2.549, 1.215], [5.731, 10.598, 7.553], [8.894, 8.993, 5.695], [6.77, 9.33, 4.031], [4.341, 9.234, 5.679], [10.973, 10.794, 9.834], [8.431, 3.839, 5.865], [1.118, 7.535, 1.975], [10.706, 7.066, 8.27], [6.387, 4.391, 3.371], [7.125, 0.78, 2.175], [9.579, 6.358, 5.924], [11.321, 3.939, 1.677], [4.947, 1.685, 3.581], [1.061, 2.183, 3.257], [10.407, 3.98, 7.643], [7.946, 0.433, 6.781], [3.785, 11.249, 8.911], [2.819, 3.065, 1.722], [7.441, 1.949, 4.62], [6.353, 1.326, 9.74], [5.024, 6.616, 9.659], [6.599, 6.109, 0.617], [0.716, 1.371, 8.247], [9.709, 1.019, 3.618], [1.011, 7.544, 10.317], [1.051, 1.625, 10.959], [7.779, 3.801, 10.666], [5.114, 7.772, 2.06], [1.758, 5.387, 2.979], [3.432, 0.462, 6.045], [10.17, 4.848, 3.678], [2.922, 5.785, 0.016], [0.934, 10.491, 3.73], [1.765, 10.072, 7.607], [4.98, 11.186, 0.261], [10.59, 7.439, 3.582], [8.041, 2.981, 8.211], [5.356, 9.203, 10.109], [10.391, 6.244, 0.81], [4.353, 5.267, 2.008], [8.722, 5.795, 9.782], [10.57, 1.522, 1.456]], "Ta": [[6.236, 6.104, 2.57], [5.011, 8.735, 4.002], [6.764, 2.571, 3.066], [7.438, 2.285, 6.561], [9.326, 3.922, 9.316], [10.306, 7.925, 6.685], [5.56, 10.989, 9.456], [0.17, 10.963, 8.058], [3.813, 4.135, 0.382], [5.202, 9.259, 0.682], [10.218, 2.949, 2.958], [3.657, 10.299, 7.198], [2.469, 4.958, 6.829], [6.709, 5.524, 10.11], [11.227, 5.968, 2.41], [7.844, 9.907, 7.34], [10.611, 6.831, 10.229], [10.2, 4.514, 5.836]], "Zr": [[3.084, 6.934, 1.832], [2.958, 7.332, 9.748], [0.068, 0.729, 4.598], [1.025, 3.046, 9.37], [5.35, 6.973, 7.588], [8.623, 8.472, 3.72], [1.062, 8.574, 3.827]]}}, "structure_relaxed_by_dft": {"cubic_cell_side_angstrom": 11.258, "positions_angstrom": {"Ga": [[8.764, 0.078, 2.134], [2.332, 3.682, 3.442], [5.095, 0.622, 1.977], [8.422, 9.655, 10.814], [4.134, 1.938, 5.363], [1.134, 2.337, 1.284], [10.515, 0.864, 10.952], [6.495, 2.583, 10.922]], "O": [[10.088, 2.359, 9.907], [8.391, 3.047, 2.268], [11.083, 4.741, 9.87], [3.085, 3.464, 5.082], [2.275, 5.962, 8.298], [3.419, 8.306, 0.295], [3.797, 8.344, 8.04], [8.893, 0.035, 0.272], [6.835, 8.23, 7.127], [6.625, 5.487, 8.106], [9.316, 9.659, 2.539], [0.601, 8.284, 5.754], [0.811, 5.13, 5.816], [5.345, 4.045, 10.345], [10.794, 11.241, 6.253], [10.579, 2.785, 4.919], [4.621, 10.126, 2.488], [7.042, 9.163, 0.735], [9.517, 8.276, 10.482], [5.51, 2.396, 6.525], [5.539, 6.909, 4.26], [2.753, 3.371, 10.368], [4.118, 5.748, 6.363], [3.002, 8.097, 3.571], [2.31, 3.338, 7.711], [7.902, 6.683, 2.837], [9.719, 9.461, 7.81], [7.576, 10.142, 9.178], [5.466, 2.57, 1.214], [5.699, 10.534, 7.484], [8.868, 8.984, 5.653], [6.748, 9.323, 4.002], [4.31, 9.23, 5.631], [10.857, 10.71, 9.827], [8.3, 3.87, 5.863], [1.097, 7.502, 1.926], [10.693, 7.011, 8.199], [6.333, 4.349, 3.436], [7.003, 0.74, 2.204], [9.464, 6.355, 5.861], [0.035, 3.955, 1.673], [4.862, 1.689, 3.593], [1.078, 2.209, 3.287], [10.343, 3.956, 7.585], [7.924, 0.45, 6.77], [3.786, 11.256, 8.845], [2.843, 3.042, 1.713], [7.401, 1.902, 4.636], [6.424, 1.307, 9.714], [5.036, 6.601, 9.577], [6.51, 6.041, 0.624], [0.689, 1.342, 8.198], [9.666, 0.962, 3.556], [1.029, 7.51, 10.276], [1.098, 1.604, 10.876], [7.799, 3.821, 10.661], [5.089, 7.729, 2.052], [1.768, 5.397, 2.976], [3.275, 0.443, 6.009], [10.087, 4.813, 3.652], [2.975, 5.764, 0.004], [0.925, 10.479, 3.63], [1.748, 9.951, 7.7], [4.93, 11.149, 0.234], [10.531, 7.394, 3.58], [7.998, 2.952, 8.21], [5.32, 9.164, 10.035], [10.303, 6.221, 0.792], [4.313, 5.219, 2.048], [8.67, 5.801, 9.686], [10.607, 1.581, 1.446]], "Ta": [[6.182, 6.047, 2.586], [4.98, 8.726, 3.971], [6.694, 2.537, 3.096], [7.356, 2.29, 6.564], [9.295, 3.915, 9.279], [10.279, 7.886, 6.63], [5.561, 10.948, 9.407], [0.144, 10.861, 8.046], [3.852, 4.099, 0.369], [5.166, 9.217, 0.675], [10.144, 2.914, 2.921], [3.619, 10.231, 7.192], [2.449, 4.898, 6.746], [6.669, 5.509, 10.033], [11.16, 5.925, 2.383], [7.799, 9.849, 7.265], [10.568, 6.795, 10.164], [10.084, 4.508, 5.783]], "Zr": [[3.059, 6.894, 1.823], [2.954, 7.299, 9.674], [0.108, 0.744, 4.587], [1.046, 3.011, 9.304], [5.34, 6.885, 7.47], [8.559, 8.364, 3.706], [1.038, 8.559, 3.763]]}}, "run_times": ["melt and quench on the learned potential PET-MAD-S 1.6 (with VASP's single points, to correct its pressure), 6 runs (98 to 104 atoms): 7,670 to 9,859 s each on 4 vCPUs (AMD EPYC).", "r²SCAN+rVV10 relaxation in VASP, 6 runs (98 to 104 atoms): 1,188 to 1,939 s each on 16 vCPUs (AMD EPYC, Intel Xeon).", "r²SCAN response to a field in VASP, 4 runs (101 to 104 atoms): 2,840 to 3,669 s each on 16 vCPUs (AMD EPYC).", "r²SCAN+rVV10 force constants in VASP, 4 runs (101 to 104 atoms): 1,334 to 1,664 s each on 16 vCPUs (AMD EPYC).", "r²SCAN+rVV10 elastic constants in VASP, 6 runs (98 to 104 atoms): 1,469 to 2,691 s each on 16 vCPUs (AMD EPYC, Intel Xeon).", "HSE06 levels in VASP, 4 runs (101 to 104 atoms): 306 to 417 s each on 16 vCPUs (AMD EPYC, Intel Xeon).", "r²SCAN optical spectrum in VASP, 4 runs (101 to 104 atoms): 675 to 1,784 s each on 16 vCPUs (AMD EPYC, Intel Xeon)."]}